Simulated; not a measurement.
{"film": "amorphous In–Zn oxide (In:Zn = 1:1)", "defect": "one F in place of an O", "series": "F atoms in place of O in amorphous In–Zn oxide (In:Zn = 1:1), from site to site", "method": "Plane-wave PAW DFT in our DFT code, at the one k-point (¼, ¼, ¼) and at the film's own fixed lattice. r²SCAN found the structures, with the middle of a smooth cutoff at 330 eV in the searches and then at 540 eV. HSE06, DD-PBE0 and HISS are single points at those structures, at 510 eV. DD-PBE0 has 1/ε∞ = 0.248 of exact exchange, by the film's calculated ε∞, and HISS is a double range-separated hybrid. An even number of electrons was relaxed without spin, and then tested for a lower magnetic state in r²SCAN, but not in the hybrids. \"HSE06, relaxed\" is no single point, but has each structure converged again in HSE06. At each charge DFT relaxed starting structures about the site. Where a first round of those gave a form of the wanted sort, with an even number of electrons, a learned potential proposed more. The lowest form of that sort was taken, which needn't be the lowest in the cell. Where hops were searched, it then settled, step by step, into any lower minimum that it reaches with its charge kept, either over less than 0.2 eV or, if that minimum is no hop away, by a way no higher than its lowest hop. The film wasn't annealed about it. At +1 it's the ion F⁻ at the chosen O's site, or within 2.5 Å of it. At −1, r²SCAN searched for a form that traps two further electrons on metals, of which one lies within 4.2 Å of that site or of the ion. Where there is none, or the level (+1/−1) lies over the conduction edge, it's a shallow donor as far as this search shows, and any such trap is at most metastable. Its starts had the ion at or beside its site, so that form and level are for an ion that has had no time to diffuse away. Parting into a neutral vacancy and a distant ion is often lower, and is estimated apart, where both were calculated. That adds the vacancy's formation energy to that of the added ion that is its cell's lowest in r²SCAN, with no interaction or barrier. Charge 0 wasn't searched, since all three traps of one electron that we tested gave it to the band in a larger cell. A formation energy has the Fermi level at the same method's conduction edge, counts F from ½F₂ and O from ½O₂ at rest, and has Kumagai and Oba's correction for a charge's images. A level (q/q′) is the Fermi level at which those charges' lowest forms tie. Unless they say otherwise, levels are counted from the same method's conduction edge in the perfect cell, with its atoms at rest, so a positive one is in the band. The valence edge is that cell's highest filled level, and a level under it means that the holes would rather be in the band. Two charges' forms may lie at different places, and what is calculated from both then includes the energy of that move. The edges are from a 2×2×2 mesh through Γ. Electrons that spread over more than a quarter of the atoms are the band's, and give no value. Atoms' charges and spins, lengths and harmonic wavenumbers are r²SCAN's, the last with all but the defect's own atoms held. A free energy adds the ideal gases, those atoms' modes and an O₂'s spin states, less the chosen O's three modes for each O of the film that those atoms include or replace, and no other change in the film's vibrations or edges. To see whether the glass itself had relaxed, each of r²SCAN's forms was undone and relaxed, which can miss a gain. A form one hop away wasn't, and may include one. It's the end of a hop that was recorded, and others may end lower. In, Ga and Zn count as bonded to O, F or N within 2.65, 2.35 and 2.5 Å, and to Cl within 0.35 more. Two anions are bonded within 2.1 Å, or 2.3 with Cl. A metal's count of O leaves out an added O₂. Its bond to O is broken or made if it passes that length by 0.15 Å on both sides. Coordinates are in Å from the middle of the defect's anions, or from the O that has most of a lone hole, as are a form's distances to the chosen site and to other forms. The film's change leaves out any atom that is added or taken out, with its bonds.", "film's_making": "The film is modelled by 7 cubic, periodic and stoichiometric cells of 162 atoms, with no surface and no hydrogen of their own. A learned potential cooled each from a melt, at 10 K/ps from 1,900 to 700 K, at no pressure. 5 more of this film's cells were dropped for beginning to crystallise. r²SCAN relaxed the cells to zero pressure, though a cube keeps a shear stress of about 1 GPa, and aged them: it put a vacancy (neutral, and +2) or a proton at each O, or a hydride beside each metal atom, relaxed, undid that and relaxed again, and kept any form that was over 0.04 eV lower with no O–O or metal–metal bond. A wider search can still find lower ones. A sputtered or ALD film isn't made so, and its structure may differ.", "known_errors": "At 30 sites of ten such defects in three compositions, r²SCAN's search was repeated with up to twice the starts and other random shakes. Of their 55 forms, 51 kept their energy within 0.05 eV. The other four differed by 0.3 to 0.5 eV (20 to 35% of r²SCAN's mean gap), two each way, so a search can miss a lower form. The two that fell were among the five traps beside F or Cl, so the level (+1/−1) may well be too high, there by 0.15 eV. In cells four times as large, relaxed again in r²SCAN at the lower cutoff and with no new search, 55 formation energies moved by 0.13 eV, and 39 levels by 0.12 (root mean squares; both about 9% of that gap). Those of charged added O, of two holes and of two trapped electrons moved by up to 0.5. At the same structures, 16 r²SCAN levels differed in VASP by 0.04 eV, and 47 formation energies by 0.08 (root mean squares; 3 and 6% of that gap). From each method's conduction edge, 27 two-electron levels of added O, and of N, F or Cl in an O's place, lay on average 0.60 eV higher in r²SCAN than in the RPA with G₀W₀'s edge, and 0.42 higher in HSE06 (20 and 14% of G₀W₀'s gap). DD-PBE0's and HISS's differed from the RPA's by 2 and 4% of it (root mean squares).", "lab_check": "No energy or level of this defect in an amorphous film was compared with a measurement, so those and their trends with composition are unchecked. In crystals, the enthalpies of making ZnF₂ and GaF₃ from their metals' oxides and F₂, with O₂ given off, were compared with measured ones, at 298 K and with r²SCAN's harmonic modes. HSE06's were 2.5% off (0.05 eV for each F; a root mean square), within our bar of 0.2 eV, r²SCAN's and DD-PBE0's 3%, and HISS's 6%. In crystalline In₂O₃ and ZnO, r²SCAN's search found no form that traps further electrons. That agrees with measured films of In₂O₃ and (Mg,Zn)O, in which F is a shallow donor, though most of their F gives no carrier. HSE06's gap of amorphous InGaZnO₄ is 21% under measured ones, and DD-PBE0's and HISS's are 8 to 9% over.", "cell": {"atoms": "In36 Zn36 O90", "side_Å": 12.79, "film's_density_g/cm³": 6.32}, "site": "cell 5, site 105 (InZn2), an O that was chosen at random, apart from its cell's others", "that_O_in_the_perfect_film": {"its_metals_(and_how_many_O_each_has)": "Zn at 1.87 Å (4 O), Zn at 1.95 Å (4 O), In at 2.03 Å (5 O)", "Bader_charge_e": -1.24, "electron's_potential_energy_over_the_mean_at_O_eV": 0.32, "atoms_within_3.5_Å_of_it_xyz": "O 0.00 0.00 0.00; Zn -1.40 -0.45 -1.16; Zn 0.64 1.81 0.36; In -0.37 -0.97 1.75; O 0.93 1.15 2.26; O -1.70 1.19 -2.09; O 1.98 -2.30 -0.83; O -3.23 -0.50 -0.10; O -0.73 3.25 0.00; Zn 3.18 -0.96 -0.34; O -1.93 -2.14 -1.84; O 0.84 -2.57 2.18; Zn -2.37 2.46 -0.76"}, "cell's_gap_eV": {"r²SCAN": 0.99, "HSE06": 2.07, "DD-PBE0": 2.74, "HISS": 2.95, "HSE06, relaxed": 2.12}, "calculated_static_permittivity_in_the_correction": 14.6, "charges": [{"charge": "+1", "starting_structures": "26", "it_is": "a fluoride ion", "its_anions": [{"atom": "F", "its_metals_(and_how_many_O_each_has)": "Zn at 2.01 Å (3 O), In at 2.12 Å (4 O), Zn at 2.22 Å (3 O)", "Bader_charge_e": -0.78}], "from_the_chosen_site_Å": 0.11, "film's_change": {"furthest_move": "O by 0.86 Å", "move_over_0.5_Å": "1 O and 1 In", "bonds_broken": "1 In–O", "bonds_made": "1 In–O"}, "atoms_within_3.5_Å_xyz": "F 0.00 0.00 0.00; Zn -1.52 -0.33 -1.27; In -0.31 -0.92 1.88; Zn 0.81 2.01 0.51; O 0.93 1.06 2.23; O -1.57 1.38 -1.99; O 1.99 -2.18 -0.77; O -3.16 -0.42 -0.05; O -1.79 -2.14 -1.68; O -0.64 3.22 0.26; Zn 3.25 -0.86 -0.31; O 1.01 -2.42 2.21", "its_own_atoms'_wavenumbers_cm⁻¹": [409, 274, 175], "formation_energy_eV": {"r²SCAN": -1.55, "HSE06": -1.38, "DD-PBE0": -1.09, "HISS": -1.08, "HSE06, relaxed": -1.36}, "of_which_the_images'_correction_in_r²SCAN_eV": 0.09, "to_add_for_a_free_energy_eV": {"against": "1 bar of F₂ and 0.2 bar of O₂", "100 °C": -0.07}}, {"charge": "−1", "starting_structures": "35, of which 20 shared their charge with a band, or had no bond to hold it", "it_is": "a fluoride ion, with two electrons trapped near it", "its_anions": [{"atom": "F", "its_metals_(and_how_many_O_each_has)": "Zn at 2.01 Å (3 O), Zn at 2.13 Å (4 O), Zn at 2.44 Å (3 O)", "Bader_charge_e": -0.81}], "trapped_electrons": {"of_the_highest_filled_level": "In with 4 O has 22% (and gains 0.69 e), Zn with 3 O has 17% (and gains 0.30 e)", "closest_of_those_metals": "In–Zn at 2.56 Å, against 3.12 in the perfect film"}, "from_the_chosen_site_Å": 1.64, "film's_change": {"furthest_move": "Zn by 0.36 Å"}, "atoms_within_3.5_Å_xyz": "F 0.00 0.00 0.00; Zn -0.04 1.27 1.55; Zn -0.94 0.70 -1.77; Zn -2.14 -1.09 0.43; O -2.56 0.44 -0.71; O 1.40 2.28 0.52; Zn 2.34 -1.55 0.88; O 0.41 0.22 -3.06; O 1.14 -2.92 0.47; O 3.12 -0.35 -0.61; Zn 2.93 1.17 0.62; O -1.53 2.60 1.26; O -0.73 2.69 -1.79; O 0.09 0.48 3.35; O 2.75 -0.17 2.15", "its_own_atoms'_wavenumbers_cm⁻¹": [306, 240, 178], "trapped_electrons'_Kohn–Sham_level_from_the_conduction_edge_eV": {"r²SCAN": 0.04, "HSE06": -0.48, "DD-PBE0": -1.12, "HISS": -0.95, "HSE06, relaxed": -0.64}, "formation_energy_eV": {"r²SCAN": -0.24, "HSE06": -0.41, "DD-PBE0": -0.7, "HISS": -0.65, "HSE06, relaxed": -0.44}, "of_which_the_images'_correction_in_r²SCAN_eV": 0.08, "to_add_for_a_free_energy_eV": {"against": "1 bar of F₂ and 0.2 bar of O₂", "100 °C": -0.08}}], "between_the_charges'_forms_in_r²SCAN_Å": {"+1 and −1": 1.7}, "levels_from_the_conduction_edge_eV": {"(+1/−1)": {"r²SCAN": 0.65, "HSE06": 0.49, "DD-PBE0": 0.19, "HISS": 0.22, "HSE06, relaxed": 0.46}}, "stablest_of_these_charges_at_the_conduction_edge,_before_any_hop": {"r²SCAN": "+1", "HSE06": "+1", "DD-PBE0": "+1", "HISS": "+1", "HSE06, relaxed": "+1"}, "those_methods_agree_on_it": true, "formation_energy_of_this_site's_bare_vacancy,_before_any_settling_elsewhere,_by_charge_eV": {"+2": {"r²SCAN": 2.43, "HSE06": 2.7, "DD-PBE0": 3.31, "HISS": 3.9, "HSE06, relaxed": 2.76}, "0": {"r²SCAN": 2.72, "HSE06": 2.53, "DD-PBE0": 2.53, "HISS": 2.86}}, "energy_of_filling_it_from_½F₂,_with_electrons_at_the_conduction_edge_eV": {"from charge 0 to +1": {"r²SCAN": -4.27, "HSE06": -3.9, "DD-PBE0": -3.62, "HISS": -3.94}, "from charge +2 to +1": {"r²SCAN": -3.98, "HSE06": -4.08, "DD-PBE0": -4.39, "HISS": -4.98, "HSE06, relaxed": -4.12}}, "if_it_parts_into_that_vacancy_and_a_distant_ion": {"added_ions_compared_in_this_cell": 2, "formation_energy_of_the_lowest_at_−1_eV": {"r²SCAN": -3.37, "HSE06": -3.35, "DD-PBE0": -3.66, "HISS": -3.99, "HSE06, relaxed": -3.44}, "its_sum_with_the_neutral_vacancy's_eV": {"r²SCAN": -0.65, "HSE06": -0.83, "DD-PBE0": -1.13, "HISS": -1.13}, "that_sum_over_the_searched_form_at_−1_eV": {"r²SCAN": -0.41, "HSE06": -0.42, "DD-PBE0": -0.43, "HISS": -0.49}, "level_(+1/−1)_with_that_sum,_from_the_conduction_edge_eV": {"r²SCAN": 0.45, "HSE06": 0.28, "DD-PBE0": -0.02, "HISS": -0.02}}, "notes": ["At charge +1, this is the form into which it settled while its hops were searched, 0.03 eV under the first search's lowest in r²SCAN. ", "At charge −1, in r²SCAN, the highest filled level lies over the conduction edge or within 0.3 eV of it, so in a larger cell the band may take its electrons.", "In r²SCAN, HSE06, DD-PBE0, HISS and relaxed HSE06 it's a shallow donor here, unless the ion can leave its site behind, and this form at −1 is at most metastable."], "note_on_the_runs": "A run of rough relaxations has up to four, with the time of all and the steps of the longest.", "run_times": ["rough r²SCAN relaxations of a search, in our DFT code, 21 runs (162 atoms): 150 to 1,410 s each on 4 vCPUs (AMD EPYC, Intel Xeon).", "relaxations with a learned potential, and not DFT (162 atoms): 7 s on one shared H100.", "r²SCAN relaxation and single point, in our DFT code, 3 runs (162 atoms): 251 to 546 s each on 8 vCPUs (AMD EPYC, Intel Xeon).", "single points in HSE06, DD-PBE0, HISS, with the search for lower states, in our DFT code, 3 runs (162 atoms): 37 to 57 s each on one H100.", "HSE06 relaxation and single point, in our DFT code, 3 runs (162 atoms): 27 to 58 s each on one H100.", "r²SCAN force constants by finite differences, in our DFT code, 4 runs (162 atoms): 160 to 388 s each on 8 vCPUs (AMD EPYC, Intel Xeon).", "the molecule F₂ in each method, with its modes, in our DFT code (2 atoms): 193 s on 8 vCPUs (Intel Xeon).", "the molecule O₂ in each method, in our DFT code (2 atoms): 44 s on one H200.", "rough r²SCAN relaxations of a search, in our DFT code (162 atoms): 44 s on 8 vCPUs (AMD EPYC).", "r²SCAN relaxation and single point, in our DFT code (162 atoms): 14 s on one H200.", "single points in HSE06, DD-PBE0, HISS, with the search for lower states, in our DFT code (162 atoms): 38 s on one H200.", "HSE06 relaxation and single point, in our DFT code (162 atoms): 26 s on one H200.", "single points in r²SCAN, HSE06, DD-PBE0, HISS, with the search for lower states, in our DFT code (162 atoms): 119 s on one H200.", "single points in HSE06, with the search for lower states, in our DFT code (162 atoms): 34 s on one H200."]}